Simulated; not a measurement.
{"formula": "Y2O3", "space_group": "P-3m1", "property": "point defect", "of": {"defect": "Hf on Y's site"}, "method": {"name": "r²SCAN supercell at one k-point, searched from several starting structures in PBEsol, relaxed in VASP, given its energies by single points in our DFT code, corrected for its size, and set against HSE06's band edges", "program": "VASP 6.6.1 for the supercells' structures, with our DFT code for their energies, our DFT code for the band edges and the permittivity, and pydefect 0.10.1 for the correction", "known_error": "Twenty donors' levels were 0.15 eV from measured ones on average, but the seven deeper than 0.1 eV were 0.4 off and the worst 1.4; formation energies were 0.5 eV off for Schottky and Frenkel pairs, nearly all in halides, and a like calculation of neutral oxygen vacancies was 0.8 eV off. All those tests but the oxygen vacancies' had VASP's energies for the supercells, and not our DFT code's. The cells weren't relaxed again in our DFT code, which would usually change the energies only slightly."}, "notes": ["Charges from +1 to −1 were calculated, in a supercell of 70 atoms whose images lie 9.7 Å apart. There, at one mean-value k-point, away from Γ, VASP relaxed eleven defect structures with PBEsol, and then, with r²SCAN, the best at each charge that the defect held. A relaxation stops, often at its first step in the second functional, once it is predicted to gain under 4 meV more in the first or 8 meV in the second, and that gain is counted. One that runs out of steps may have up to 50 meV left. The size correction (after Kumagai and Oba) uses a static permittivity of 18.7 to 19.1 by axis.", "Where Hf has a partly filled d or f shell, its levels are less sure, since r²SCAN misplaces such a shell.", "Each charge's spin was chosen at a k-point that splits degenerate levels, and in PBEsol unless another came close there, so a higher one may be the true one. Only the nearest neighbours are listed, so longer bonds may be left out. HSE06 often makes so wide a gap too narrow, by a few tenths of an eV or, in the widest, by over 2 eV, so levels may lie further from one edge or both than is given, and one just inside the true gap may be missed. The edges' error also passes into the formation energies of charged states, and of those with a shallow or localised carrier.", "Spin–orbit coupling is left out, though it is strong in the 5d shell of Hf, so any level or spin that involves that shell is less sure.", "The remaining notes are on the crystal's structure and ground state.", "The gap in r²SCAN is typically 20 to 30% too narrow, by our tests."], "caution": "Some of these results are doubtful; see the notes after them.", "values": {"host_band_gap_eV": 5.75, "stable_charges": null, "transition_levels": [{"charges": "+1/0", "above_valence_band_eV": null, "below_conduction_band_eV": null}, {"charges": "0/-1", "above_valence_band_eV": null, "below_conduction_band_eV": null}], "formation_energy_with_fermi_level_at_valence_band_top_eV": {"+1": -3.5, "0": null, "-1": 6.95}, "formation_energy_with_fermi_level_in_mid_gap_eV": -0.62, "growth_for_these_energies": {"favours_the_defect": "most", "chemical_potentials_from_elements_at_0_K_eV": {"Hf": -0.03, "Y": -0.69}, "in_equilibrium_with": ["solid Hf₆O (structure by analogy)", "solid Y₄Hf₃O₁₂ from our own calculations"]}, "unpaired_electrons": {"+1": 0, "0": 1, "-1": 0}}, "structure": {"cell": {"a": 3.656, "c": 5.847}, "sites": [["Y", "2d", "1/3", "2/3", 0.2492], ["O", "1a", 0, 0, 0], ["O", "2d", "1/3", "2/3", 0.6467]], "relaxed_in": "r²SCAN", "starting_structure": "a calculated one from the Open Quantum Materials Database"}, "ground_state": {"method": "r²SCAN", "program": "our DFT code", "energy_above_hull_meV_per_atom": 55, "magnetic_order": "none"}, "notes_on_the_results": {"notes": ["Aligned by the mean electrostatic potential, HSE06's valence-band top lies 0.73 eV below r²SCAN's, and its conduction-band bottom 0.32 eV above r²SCAN's, whose gap is 4.69 eV with the supercell's settings. Unless it is said below, a deep level stays put while those edges move, so its depth changes by that edge's shift.", "The formation energies and levels are from single points in our DFT code with r²SCAN, at the same k-point, on the structures that VASP relaxed: the perfect cell's and the defect's at charges of +1, 0 and −1, and also as the trapped electron distorts it. The elements' energies are our DFT code's too, as the chemical potentials are. The structures, the spins, the orbitals that decide which states count and the relaxation that follows a capture are VASP's. So are r²SCAN's own gap and band edges above.", "The charges' crossing (+1/−1) lies 5.23 eV above the valence-band top.", "At a charge of +1, it has 7 O at 2.06 to 2.44 Å, where Y had 7 O at 2.20 to 2.56 Å. At a charge of −1, it has 5 O at 2.01 to 2.17 Å, where Y had 7 O at 2.20 to 2.56 Å (of which 2 O are now 3.02 Å away), and lies 0.4 Å off the site. At a charge of 0 the defect has the localised electron. 41% of its orbital is on one Hf, with 18% in all on two Y nearby. The Hf's 7 bonds to O, of 2.06 to 2.44 Å, change by between −0.18 and +0.61 Å. The Hf moves 0.34 Å relative to those neighbours.", "Lower forms of this crystal don't count as competing phases. So where a listed phase is only such a form with defects in it, as judged by its atoms' distances to their neighbours, its energy is raised by this crystal's height above that form.", "The following capture's numbers are only for information, and aren't settled, since the energy of one of its two charges isn't. At a charge of 0 the defect can capture a hole from the valence-band top, which frees 5.07 eV. The atoms then move, by 5.4 amu^½ Å in mass-weighted distance, and give 1.27 eV to phonons, so the emission peaks at 3.80 eV. Of that relaxation, 0.39 eV is the correction for the cell's size, mostly for the ions' polarisation beyond it. The motion and its forces are only those within the cell. By the forces that set off that motion, the phonons' mean energy is 55 meV, and so the Huang–Rhys factor is 23. That makes the band 0.62 eV wide at half its height in the cold, and 0.70 eV at 300 K. The two states' parabolas cross 2.8 eV up, which is the classical barrier to capture without light. Any error in HSE06's gap passes into these energies.", "At a charge of 0 the electron is loosely trapped. In our tests such ones came out up to 1.1 eV deeper than in HSE06, so that charge's energy and levels aren't settled.", "These numbers aren't settled, and are only for information. The charges that came out stable are +1, 0 and −1. With the Fermi level at the valence-band top, the formation energy came out at 1.57 eV at a charge of 0. A localised carrier's energy is from an orbital of the distorted cell without it, and moves with its band edge from r²SCAN to HSE06. Counted from the valence-band top, the runs put the level (+1/0) at 5.07 eV and the level (0/−1) at 5.38 eV.", "O₂ is taken as no richer than at 1000 K and 1 bar, and all else is at 0 K. With the Fermi level less than 3.50 eV above the valence-band top its energy is below zero, so it would form until it had pushed the Fermi level back.", "The remaining notes are on the crystal's structure and ground state.", "The crystal lies 55 meV per atom above another structure of this formula, a measured one (COD 1513300) in space group Ia-3."]}, "run_times": {"this_property": ["Our DFT code, r²SCAN single point, 6 runs: from 2 s (5 atoms, 196 k-points) to 50 s (70 atoms, 1 k-point, spin-polarised) on 4 vCPUs, summing to 2.8 min.", "Our DFT code, HSE06 single point with band energies (5 atoms, 100 k-points, bands at 2 k-points): 12 s on 16 vCPUs (AMD EPYC).", "Our DFT code, r²SCAN single point with band energies, 2 runs (5 atoms, 320 k-points): 6 s (bands at 4 k-points) and 10 s (bands at 24 k-points) on 4 vCPUs.", "Our DFT code, r²SCAN DFPT Γ-point phonons, permittivity and Born charges with their ground state (5 atoms, 196 k-points, further k-points of its own for the field's response): 24 s on 4 vCPUs (Intel Xeon Platinum 8175M).", "pydefect, finite-size charge corrections, 19 runs: 2 to 5 s each on 4 vCPUs, summing to 56 s.", "Its runs, timed or not, include those on the perfect crystal, and any on an element, but not those behind its hull of competing phases."]}}